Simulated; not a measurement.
{"formula": "Sc4Pd3Ga16", "space_group": "P4/mmm", "property": "Bader charges", "method": {"name": "r²SCAN, with Bader's analysis of the density", "program": "our DFT code", "known_error": "In our tests on over 100 crystals, our DFT code's and VASP's mean charges of an element differed by 0.01 e in the median, and by about 0.3 e at most, in perchlorates, where our DFT code's match a calculation with all the electrons."}, "notes": ["Sites are numbered by element in the order of the structure's list, and are given only where an element's atoms differ by 0.05 e or more.", "A Bader charge is not an oxidation state: in a salt it's usually smaller, and in an alloy it also counts how the atoms share the space.", "Our own script averages the atoms' charges, and gives any maximum of the density on a bond between two like atoms of a non-metal or metalloid to those atoms.", "Electrons between the atoms, as in an electride, count as an atom's unless the density has a maximum there."], "structure": {"cell": {"a": 6.037, "c": 10.764}, "sites": [["Sc", "4i", 0, 0.5, 0.1888], ["Pd", "1a", 0, 0, 0], ["Pd", "2e", 0, 0.5, 0.5], ["Ga", "2g", 0, 0, 0.2303], ["Ga", "2h", 0.5, 0.5, 0.1976], ["Ga", "4j", 0.2887, 0.2887, 0], ["Ga", "8r", 0.2564, 0.2564, 0.3706]], "relaxed_in": "r²SCAN", "starting_structure": "a calculated one from the Alexandria database"}, "values": {"mean_charges_e": {"Sc": 1.47, "Pd": -0.93, "Ga": -0.19}, "charges_of_unlike_sites_e": {"Ga1": -0.31, "Ga2": -0.41, "Ga3": -0.39, "Ga4": -0.01}, "mean_basin_volumes_Å3": {"Sc": 11.9, "Pd": 19.5, "Ga": 17.9}}, "ground_state": {"method": "r²SCAN", "program": "our DFT code", "energy_above_hull_meV_per_atom": 0, "magnetic_order": "none"}, "run_times": {"this_property": ["Our DFT code, r²SCAN single point with Bader charges (23 atoms, 216 k-points): 33 s on 16 vCPUs (Intel Xeon)."]}}